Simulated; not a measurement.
{"title": "Further dissociation, on bare Ta(110): first WF₆ dissociates at its bond to F; and in this step the fragment gives F to the face", "sort": "further dissociation", "process": "Steps of this sort occur in chemical vapour and atomic layer deposition. These molecules and this surface are one of many combinations that were calculated for comparison, and need not be a working process.", "equation": "WF₅* → WF₄* + F*", "notation": "A star marks what is bound to the surface.", "surface": "bare Ta(110), carrying the product of WF₆ → WF₅* + F*. Its W atom is bonded to four Ta of the face's own", "molecules": ["WF₆, tungsten hexafluoride"], "series": [{"series": "on several surfaces: first WF₆ dissociates at its bond to F; and in this step the fragment gives F to the face", "what_changes": "the surface", "here": "bare Ta(110)"}, {"series": "on bare Ta(110): first WL₆ dissociates at its bond to L; and in this step the fragment gives L to the face", "what_changes": "the ligand L", "here": "F"}, {"series": "on bare Ta(110): WF₆ loses one F after another, the first as it arrives from the gas", "what_changes": "the number of ligands already lost", "here": 1}], "method": {"slab": "The slab was cut from the bulk crystal, with 4 atomic layers. The lowest 2 are held at the bulk's places. The cell has r²SCAN+rVV10's own lattice constants. For this record DFT relaxed all but the 32 held atoms of the slab's 71 (Ta₆₄WF₆), in a periodic cell of 11.41 by 11.41 Å at 109° (1.23 nm²) that is 22.5 Å high.", "dft": "Plane-wave PAW DFT in our DFT code, with a cutoff of 570 eV (around which the plane waves fade out), a 3×3 mesh of k-points shifted from Γ by 0.5 and 0.5 of a step, Gaussian smearing of 0.2 eV and a dipole correction. Structures were converged on r²SCAN+rVV10's own forces, to 0.03 eV/Å unless a doubt says otherwise, by our optimiser, in which a learned potential only chooses the next point. Each energy is then a single point with a search for lower electronic states, magnetic ones included. The values in rev-vdW-DF2 and RPBE are such single points on r²SCAN+rVV10's structures, and not those methods' own minima or saddles. RPBE has no dispersion term, so can put a state that dispersion binds, as it does a large adsorbed molecule, far too high.", "search": "Paths were searched with the potential PET-MAD (PET-MAD-S 1.6, learned from r²SCAN without spin), with D3(BJ) added. From 12 choices of reacting atoms it relaxed 205 poses with the bonds half made, tried to climb from 27 of them to saddles, and drove the bonds from 20 other starts, and found 20 paths, repeats included. The choices were of these sorts: towards a Ta atom bonded to one F, ten Ta and one W; towards a Ta atom bonded to ten Ta. A second learned potential made 138 further searches for saddles. 9 of the lowest paths were then tried in DFT. The record gives one that runs downhill from the gas if there is one, and otherwise the lowest, preferring those without side reactions. Each saddle has a negative curvature in DFT, and was followed down on both sides. A lower path, or another reaction altogether, may exist.", "zero_point_terms": "They are harmonic, from the vibrations of 7 atoms at and around the reacting bonds, with all the others held. Each is for r²SCAN+rVV10's own states, and needn't suit a method whose value is between others.", "warnings": "The optimiser's points go through the program's interface for dynamics, which can warn of a trajectory's energy whenever the search jumps to an unrelated structure. A real change of electronic state at a given structure shows against its single point, and is then listed as a doubt."}, "known_errors": ["This sort of step hasn't been checked against measurements. Where 17 of our saddles' energies from the gas were set against experiments, mostly for small molecules on silicon and metals, r²SCAN+rVV10 was off by 0.38 eV on average (70% of their mean size), and too low in 16. On the same structures the error was 0.30 eV (55%) in rev-vdW-DF2, 0.28 eV (51%) in RPBE.", "In 97 random steps of this kind, searched with one potential, a second search with twice the tries found a path more than 0.1 eV lower, or one with no barrier, in 16, where barriers averaged 0.9 eV. Three slower ones hadn't ended, and neither search can find a mechanism that wasn't among its routes.", "On our structures, mostly of non-metals, VASP's single points repeated 133 of r²SCAN+rVV10's barriers to 0.008 eV on average (1% of their mean size), and 159 reaction energies to 0.012 eV (1%). A finer k-mesh moved such values by under 0.01 eV on average (under 1%), and by 0.17 eV at most.", "Energies are electronic ones, extrapolated to no smearing, with no zero-point, thermal or entropy terms and no spin–orbit coupling. They hold for this slab and coverage, and the slab's size wasn't varied for this case."], "doubts": ["Some of these results are doubtful; see the notes after them."], "reacting_bonds": {"site_and_mechanism": "towards a Ta atom bonded to one F, ten Ta and one W (as the search began, since a pair that it drew together doesn't meet on the path)", "bonds_to_break": ["W65–F66"], "pairs_that_the_search_drew_together": ["F66–Ta50"]}, "outcome": "One saddle was found on the path.", "values": [{"quantity": "barrier", "definition": "The energy of the saddle less that of the surface before the step.", "eV": {"r²SCAN+rVV10": 0.02, "rev-vdW-DF2": 0.21, "RPBE": 0.52}, "agreement": "The slab's 2 methods with dispersion span 0.19 eV.", "zero_point_term_to_add_eV": {"r²SCAN+rVV10": -0.01}}, {"quantity": "reverse barrier", "definition": "The energy of the saddle less that of the path's end.", "eV": {"r²SCAN+rVV10": 1.19, "rev-vdW-DF2": 1.2, "RPBE": 1.34}, "agreement": "The slab's 2 methods with dispersion span 0.01 eV, or 1% of r²SCAN+rVV10's value.", "zero_point_term_to_add_eV": {"r²SCAN+rVV10": 0.01}}, {"quantity": "reaction energy", "definition": "The energy of the path's end less that of the surface before the step. It's negative where the step releases energy. The product is the minimum in which this path ends, and may not be the lowest.", "eV": {"r²SCAN+rVV10": -1.17, "rev-vdW-DF2": -0.99, "RPBE": -0.82}, "agreement": "The slab's 2 methods with dispersion agree on the sign, and span 0.18 eV, or 15% of r²SCAN+rVV10's value. RPBE, without dispersion, has the same sign as r²SCAN+rVV10.", "zero_point_term_to_add_eV": {"r²SCAN+rVV10": -0.02}}, {"quantity": "reaction energy to the lowest product found", "definition": "The same equation's energy, to the lowest product of a separate search over sites and conformers, which a learned potential proposed and DFT relaxed. No path to that product was calculated. This case's series take this value. Its route or site, before it relaxed: towards a Ta atom bonded to one F, ten Ta and one W. In it W65 is bonded to F69, F68, F71, F70, Ta55, Ta50, Ta54 and Ta51; F66 is bonded to Ta62, Ta63 and Ta51.", "eV": {"r²SCAN+rVV10": -1.32, "rev-vdW-DF2": -1.11, "RPBE": -0.87}, "agreement": "The slab's 2 methods with dispersion agree on the sign, and span 0.21 eV, or 16% of r²SCAN+rVV10's value. RPBE, without dispersion, has the same sign as r²SCAN+rVV10."}], "rate_constants": {"about": "log₁₀ of rates in s⁻¹ over one saddle at one site, by harmonic transition-state theory. Each takes its method's energies, and r²SCAN+rVV10's quantum vibrations of the atoms that the zero-point terms cover, with those under 50 cm⁻¹ raised to that. The spread is that of the methods with dispersion. It isn't the whole error, since tunnelling, other paths, anharmonic motion and the other atoms' entropy are left out. None is given where a barrier is too low for the theory, or from a molecule that the method binds by under 3kT. They haven't been checked against measurements, and aren't rates of growth or etching.", "tables": [{"of": "From the surface before the step over the saddle.", "rates": [{"celsius": 100, "log10_per_second": {"r²SCAN+rVV10": null, "rev-vdW-DF2": 9.1, "RPBE": 4.9}}, {"celsius": 200, "log10_per_second": {"r²SCAN+rVV10": null, "rev-vdW-DF2": 9.7, "RPBE": 6.4}}, {"celsius": 300, "log10_per_second": {"r²SCAN+rVV10": null, "rev-vdW-DF2": 10.1, "RPBE": 7.3}}, {"celsius": 400, "log10_per_second": {"r²SCAN+rVV10": null, "rev-vdW-DF2": 10.4, "RPBE": 8.0}}]}, {"of": "Backwards from the path's end over the saddle.", "rates": [{"celsius": 100, "log10_per_second": {"r²SCAN+rVV10": -4.2, "rev-vdW-DF2": -4.4, "RPBE": -6.2}, "spread_in_decades": 0.2}, {"celsius": 200, "log10_per_second": {"r²SCAN+rVV10": -0.8, "rev-vdW-DF2": -1.0, "RPBE": -2.4}, "spread_in_decades": 0.2}, {"celsius": 300, "log10_per_second": {"r²SCAN+rVV10": 1.4, "rev-vdW-DF2": 1.3, "RPBE": 0.1}, "spread_in_decades": 0.1}, {"celsius": 400, "log10_per_second": {"r²SCAN+rVV10": 2.9, "rev-vdW-DF2": 2.9, "RPBE": 1.8}, "spread_in_decades": 0.0}]}]}, "notes": ["rev-vdW-DF2's values are less sure, since the program warned of the surface before the step (density in vacuum).", "RPBE's values are less sure, since the program warned of the surface before the step (density in vacuum)."], "states": {"about": "All of these are r²SCAN+rVV10's, unless a key names another method. An atom's number is its place in the cell, and a bonded neighbour is any atom within about 1.3 times the sum of the covalent radii, which at a saddle can be a mere contact. Energies count from the surface before the step, with any arriving gas far away. An imaginary wavenumber is from DFT's curvature along a direction that the optimiser's model gave, so its size is a lower limit. A d band's centre is taken from 10 eV below the Fermi level to 5 eV above. The dipole is the whole cell's, and is positive where its positive end is on top.", "in_order": [{"state": "the surface before the step", "is": "a minimum", "energy_eV": 0.0, "lengths_Å": {"W65–F66": 1.93, "F66–Ta50": 4.3}, "bonded_neighbours_Å": {"Ta50": "F71 2.17, W65 2.64, 10 Ta at 2.78 to 3.42", "W65": "F66 1.93, F68 2.00, F71 2.02, F70 2.03, F69 2.04, Ta50 2.64, Ta55 2.68, Ta51 2.92, Ta54 2.93", "F66": "W65 1.93"}, "bader_charges_e": {"Ta50": 0.35, "W65": 1.65, "F66": -0.66}, "work_function_eV": 5.53, "d_band_centres_from_the_fermi_level_eV": {"Ta50": 0.43, "W65": -0.36}, "dipole_e_Å": -0.35}, {"state": "the path's start", "is": "a minimum", "energy_eV": 0.02, "lengths_Å": {"W65–F66": 2.13, "F66–Ta50": 2.97}, "other_bonds_since_the_reactants": "Ta49–F71 and Ta62–F66 formed, and Ta50–F71 parted"}, {"state": "the saddle", "is": "a saddle", "energy_eV": 0.02, "lengths_Å": {"W65–F66": 2.16, "F66–Ta50": 2.83}, "imaginary_wavenumber_per_cm": 27, "bonded_neighbours_Å": {"Ta50": "W65 2.43, 10 Ta at 2.61 to 3.40", "W65": "F71 2.04, F70 2.04, F69 2.04, F68 2.09, F66 2.16, Ta50 2.43, Ta54 3.09, Ta51 3.16, Ta55 3.17", "F66": "W65 2.16, Ta62 2.20"}, "bader_charges_e": {"Ta50": 0.18, "W65": 1.39, "F66": -0.76}, "work_function_eV": 4.72, "dipole_e_Å": 0.21, "other_bonds_since_the_reactants": "Ta49–F71 and Ta62–F66 formed, and Ta50–F71 parted"}, {"state": "the path's end", "is": "a minimum", "energy_eV": -1.17, "lengths_Å": {"W65–F66": 5.05, "F66–Ta50": 3.79}, "bonded_neighbours_Å": {"Ta50": "F71 2.21, W65 2.60, 10 Ta at 2.77 to 3.39", "W65": "F68 2.00, F69 2.01, F70 2.01, F71 2.02, Ta50 2.60, Ta55 2.63, Ta51 2.92, Ta54 2.92", "F66": "Ta61 2.19, Ta62 2.19, Ta57 2.33"}, "bader_charges_e": {"Ta50": 0.38, "W65": 1.16, "F66": -0.78}, "work_function_eV": 4.53, "dipole_e_Å": 0.33, "other_bonds_since_the_reactants": "Ta57–F66, Ta61–F66 and Ta62–F66 formed"}]}, "structures": {"about": "Positions in Å of the reacting groups and the atoms that hold them, with the vacuum along +z. The slab is periodic in its plane, so two bonded atoms may be printed a cell apart. The minima and saddles are r²SCAN+rVV10's.", "the path's start": "Ta50 2.92 8.10 12.52; Ta57 -1.89 5.42 12.90; Ta61 0.86 5.38 12.86; Ta62 0.02 8.01 13.09; W65 3.24 8.58 14.87; F66 1.20 7.95 14.94", "the saddle": "Ta50 2.91 8.07 12.54; Ta57 -1.89 5.42 12.90; Ta61 0.86 5.37 12.87; Ta62 -0.01 8.02 13.05; W65 3.31 8.59 14.88; F66 1.26 7.93 14.84", "the path's end": "Ta50 2.81 8.02 12.90; Ta57 -1.91 5.40 12.96; Ta61 0.90 5.31 12.87; Ta62 -0.10 8.10 12.94; W65 3.76 9.35 14.92; F66 -0.31 6.41 14.32"}, "notes_on_the_results": {"doubts": ["The prepared surface is metastable. In r²SCAN+rVV10 the step before also gave a product 1.17 eV lower, in which a further proton or ligand had moved.", "The program warned of the electronic state or energy of the surface before the step (density in vacuum)."]}, "run_times": ["search for the lowest product with the learned potential PET-MAD and D3(BJ), 2 runs (71 atoms): 222 to 301 s each on 16 vCPUs (AMD EPYC).", "first guesses at the step's saddles with the learned potential PET-MAD and D3(BJ), 2 runs (71 atoms): 172 to 219 s each on 16 vCPUs (AMD EPYC, Intel Xeon).", "relaxations with a learned potential, and not DFT, 2 runs (71 atoms): 16 s each on one shared H100.", "checks of the proposed structures with the learned potential PET-MAD and D3(BJ), 3 runs (71 atoms): 18 to 56 s each on 8 vCPUs (Intel Xeon).", "r²SCAN+rVV10 relaxation in our DFT code, with the learned potential PET-MAD choosing the steps, 9 runs (64 to 71 atoms): 236 to 1,028 s each on 16 vCPUs (AMD EPYC, Intel Xeon).", "r²SCAN+rVV10 single point in our DFT code, with a search for lower electronic states, 12 runs (64 to 71 atoms): 1,893 to 4,127 s each on 16 vCPUs (AMD EPYC, AMD EPYC 9755, Intel Xeon, Intel Xeon 6975P-C).", "r²SCAN+rVV10 relaxation of a molecule in our DFT code, with the learned potential PET-MAD choosing the steps (7 atoms): 19 s on 8 vCPUs (AMD EPYC).", "r²SCAN+rVV10 single point of a molecule in our DFT code, with a search for lower electronic states (7 atoms): 31 s on 8 vCPUs (AMD EPYC).", "search for the step's paths with the learned potential PET-MAD and D3(BJ) (71 atoms): 997 s on 16 vCPUs (Intel Xeon).", "searches for saddles and their ends with a learned potential, and not DFT, 3 runs (71 atoms): 23 to 88 s each on one shared H100.", "turning groups about their bonds, with no energies: 2 s on 4 vCPUs (AMD EPYC).", "r²SCAN+rVV10 search for saddles and their ends in our DFT code, with the learned potential PET-MAD choosing the steps (71 atoms): 16,631 s on 16 vCPUs (Intel Xeon).", "rev-vdW-DF2 single point in our DFT code, with a search for lower electronic states, 2 runs (71 atoms): 952 to 1,344 s each on 16 vCPUs (Intel Xeon).", "RPBE single point in our DFT code, with a search for lower electronic states, 2 runs (71 atoms): 1,223 to 1,673 s each on 16 vCPUs (Intel Xeon).", "rev-vdW-DF2 single points on 2 structures in our DFT code, with a search for lower electronic states (71 atoms): 1,646 s on 16 vCPUs (AMD EPYC).", "RPBE single points on 2 structures in our DFT code, with a search for lower electronic states (71 atoms): 1,370 s on 16 vCPUs (AMD EPYC).", "r²SCAN+rVV10 force constants by finite differences in our DFT code, 3 runs (71 atoms): 3,044 to 7,722 s each on 16 vCPUs (AMD EPYC, Intel Xeon, Intel Xeon 6975P-C)."]}